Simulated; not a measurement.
{"formula": "K3NaMg2F9", "space_group": "P-3m1", "property": "Bader charges", "method": {"name": "r²SCAN, with Bader's analysis of the density", "program": "our DFT code", "known_error": "In our tests on over 100 crystals, our DFT code's and VASP's mean charges of an element differed by 0.01 e in the median, and by about 0.3 e at most, in perchlorates, where our DFT code's match a calculation with all the electrons."}, "notes": ["Sites are numbered by element in the order of the structure's list, and are given only where an element's atoms differ by 0.05 e or more.", "A Bader charge is not an oxidation state: in a salt it's usually smaller, and in an alloy it also counts how the atoms share the space.", "Our own script averages the atoms' charges, and gives any maximum of the density on a bond between two like atoms of a non-metal or metalloid to those atoms.", "Electrons between the atoms, as in an electride, count as an atom's unless the density has a maximum there.", "The remaining notes are on the crystal's structure and ground state.", "r²SCAN can give a metal moments that are too large, or that the real one lacks, and can choose the wrong order."], "caution": "The crystal's structure or ground state is in some doubt; see the notes after the results.", "structure": {"cell": {"a": 5.735, "c": 7.192}, "sites": [["K", "1a", 0, 0, 0], ["K", "2d", "1/3", "2/3", 0.344], ["Na", "1b", 0, 0, 0.5], ["Mg", "2d", "1/3", "2/3", 0.8479], ["F", "3e", 0.5, 0, 0], ["F", "6i", 0.176, 0.824, 0.6838]], "relaxed_in": "r²SCAN", "starting_structure": "a calculated one from the Alexandria database"}, "values": {"mean_charges_e": {"K": 0.9, "Na": 0.89, "Mg": 1.79, "F": -0.8}, "charges_of_unlike_sites_e": {"F1": -0.87, "F2": -0.76}, "mean_basin_volumes_Å3": {"K": 18.3, "Na": 7.1, "Mg": 4.3, "F": 14.9}}, "ground_state": {"method": "r²SCAN", "program": "our DFT code", "energy_above_hull_meV_per_atom": 43, "magnetic_order": "ferromagnetic", "kind_of_order_is_decided_in_this_method": false}, "notes_on_the_results": {"notes": ["The remaining notes are on the crystal's structure and ground state.", "The magnetic order is undecided, since a rougher run with opposed spins, which are slight within the atomic spheres, ended near or below parallel spins and wasn't followed up.", "The ground state's Fermi level lies about 0.1 eV below a gap of about 8.0 eV, with 1 hole between them for every 15 atoms. The crystal's carriers and moments are those of holes in its anions' p bands. A functional without exact exchange spreads such holes too far, and so can a hybrid on the same symmetric structure. A real crystal would probably trap them, on single anions or in bonds between two, and not be a magnetic metal."]}, "run_times": {"this_property": ["Our DFT code, r²SCAN single point with Bader charges (15 atoms, 525 k-points, spin-polarised): 36 s on 16 vCPUs (Intel Xeon)."]}}